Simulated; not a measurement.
{"formula": "Li4Al3Ge3O12Cl", "space_group": "P-43n", "property": "orbital make-up of the electronic states", "method": {"name": "r²SCAN, with Löwdin's projections of the states", "program": "our DFT code", "known_error": "In our tests on 61 crystals, our DFT code and VASP agreed within 0.05 eV on a centre and 1 point on a share nine times in ten, but another choice of orbitals often changes a share by 10 to 60% of itself, and typically moves a centre by 0.1 eV, or by 0.3 for an early metal's d and 0.7 for a metal's p."}, "notes": ["Our DFT code projects the states on free atoms' orbitals, made orthogonal by Löwdin's method, and our own script averages over energy, so counts and shares are approximate.", "A shell's centre is the mean energy of the middle 80% of its filled states, over all its element's atoms, and its marks are the means around their 10% and 90% points. Its count includes its share of the bonds, so a formally empty shell has one too.", "What a shell has below the lowest energy that is counted, as in the 2s bands of N, O and F, is left out, so its count can be short.", "Energies are from the valence-band top, and states are counted down to −12 eV, or −17 for Ge 4s. A shell may have gaps between its marks, so its centre is a mean and needn't be a level. Weight in a distant band can pull a mark far out, and the centre too.", "The shares of the highest filled and the lowest empty state are means over any states that are degenerate with them. Those within 0.3 eV can differ, since a flatter band nearby can outweigh that state.", "The remaining notes are on the crystal's structure and ground state.", "The gap in r²SCAN is typically 20 to 30% too narrow, by our tests."], "caution": "Some of these results are doubtful; see the notes after them.", "structure": {"cell": {"a": 8.591}, "sites": [["Li", "8e", 0.1717, 0.1717, 0.1717], ["Al", "6c", 0.25, 0.5, 0], ["Ge", "6d", 0.25, 0, 0.5], ["O", "24i", 0.1002, 0.3634, 0.6371], ["Cl", "2a", 0, 0, 0]], "relaxed_in": "r²SCAN", "starting_structure": "a calculated one from the Materials Project"}, "values": {"filled_shells": {"Al 3p": {"electrons_per_atom": 0.7, "centre_eV": -2.9, "lower_mark_eV": -5.1, "upper_mark_eV": -1.1}, "Ge 4s": {"electrons_per_atom": 0.5, "centre_eV": -6.66, "lower_mark_eV": -6.8, "upper_mark_eV": -5.9}, "Ge 4p": {"electrons_per_atom": 1.0, "centre_eV": -3.65, "lower_mark_eV": -4.7, "upper_mark_eV": -2.1}, "O 2p": {"electrons_per_atom": 5.2, "centre_eV": -1.95, "lower_mark_eV": -4.9, "upper_mark_eV": -0.4}, "Cl 3p": {"electrons_per_atom": 5.7, "centre_eV": -0.04, "lower_mark_eV": -0.5, "upper_mark_eV": 0.0}}, "shares_within_0.3_eV_of_the_valence_band_top_percent": {"Cl 3p": 78, "O 2p": 19, "the rest": 3}, "shares_within_0.3_eV_of_the_conduction_band_bottom_percent": {"Ge 4s": 15, "O 2p": 10, "Al 3p": 1, "the rest": 73}, "shares_of_the_highest_filled_state_percent": {"Cl 3p": 82, "O 2p": 16, "the rest": 2}, "shares_of_the_lowest_empty_state_percent": {"Ge 4s": 15, "O 2p": 8, "the rest": 77}}, "ground_state": {"method": "r²SCAN", "program": "our DFT code", "energy_above_hull_meV_per_atom": 12, "magnetic_order": "none"}, "notes_on_the_results": {"notes": ["The rest of the states lies in shells that aren't named, such as most elements' outer s, or in no orbital, as between the atoms. At the conduction-band bottom it is so large that the named shells are a poor description. Most metals' empty p shells aren't projected on, so their neighbours' counts and shares take in part of that weight."]}, "run_times": {"this_property": ["Our DFT code, r²SCAN single point with density of states (46 atoms, 3×3×3 k-mesh, 7×7×7 k-mesh for the density of states): 53 s on 16 vCPUs (AMD EPYC)."]}}